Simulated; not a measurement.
{"material": "ZrO2 with Mg on 3.12% of the cation sites and compensating vacancies on 1.56% of the O sites, as a (001) film at 0% biaxial strain", "series": ["Fluorite oxides with 1 Mg on cation sites and 1 anion vacancy, in a cell of 32 formula units, as a (001) film at 0% strain: the host changes", "ZrO2 with 1 X on cation sites and 1 anion vacancy, in a cell of 32 formula units, as a (001) film at 0% strain: the element X changes", "ZrO2 with n Mg on cation sites and n anion vacancies, in a cell of 32 formula units, as a (001) film at 0% strain: the number n changes", "ZrO2 with 1 Mg on cation sites and 1 anion vacancy, in a cell of 32 formula units, as a (001) film: the strain changes"], "method": "Plane-wave PAW DFT in our DFT code, with static nuclei, in a neutral periodic cell of 32 formula units, Zr31MgO63. Structures were searched with the learned potential PET-MAD, which also proposed the steps, and relaxed on r²SCAN+rVV10's forces at the k-point (¼, ¼, ¼). Values in r²SCAN, PBEsol and LDA are each relaxed again in that functional, on its own lattice, and HSE06's are single points on the r²SCAN+rVV10 structures. Energies, gaps and charges are taken on four k-points that include Γ, after a search for lower electronic states, which also tries spin in the main method, and in the others if the gap is narrow. A gap is between the last filled and the first empty level there, a defect's included. The smooth cutoff is centred at 570 eV, or 510 eV in HSE06. The film is a bulk cell with no surfaces, whose plane is held at this strain from the same composition's stress-free polar phase (positive is tensile). It can stretch and shear out of that plane. The polar phase's long axis is a, its polar and spacer layers alternate along b, and its polar axis is c. Space groups are those of the pure oxides. Each phase was tested for a plateau by relaxing its atoms further, towards 0.001 eV/Å, and then its cell if they moved, and any fall of over 0.5 meV per formula unit was kept. The cations are in one fixed quasi-random arrangement. Coordinations are Hoppe's effective ones, with their weighted bond lengths. PET-MAD tried each compensating vacancy or guest anion on each site in turn, separately in each stress-free phase. The search for the tetragonal phase leans against forms in which Hf and Zr lose their eighth bond, and of two searches for a sevenfold phase, one that keeps it whole is preferred to one that half collapses. Each rival phase is clamped to the same plane, in the lowest of the orientations that fit it best. The polar phase has the film's named orientation, and is listed again in its own lowest one, which is the fair match for its rivals. Lattices are in the first one's axes. The orientations that are tried follow the pure phase's shape and symmetry, so with dopants or vacancies an untried one can lie lower. The other methods keep the main one's orientations, which needn't be their lowest, as the functionals differ in how far they favour a denser one. A phase that wasn't found may last in an orientation that fits less well. Two cells' levels are lined up by the mean electrostatic potential at their O atoms. There is no vibrational, surface or interface energy.", "known_errors": ["The checks against measurements give mean differences, for r²SCAN+rVV10 unless another method is named. Our marks were set beforehand. A value's is in brackets, and changes between compositions or stresses have to be within 50% of their size, with 80% going the right way.", "The polar phase's lattice constants, against measured ones of HfO2 with Ce, Y or Zr and of ZrO2: 0.6% off on 16 values (mark 1%). This met our marks.", "The HSE06 gap, against a film of Hf0.5Zr0.5O2: 6% too high on 1 value (mark 10%). This met our marks.", "The tetragonal phase's energy over the monoclinic's at 0 K, against the heats of that change in hot HfO2 and ZrO2: 28% too high on 2 values (mark 30%); the change is 98% off. This missed our marks.", "Whether the dopants with which one lab found a high remanent polarisation (Y, La, Sr, Ba, Nd, Sm and Er) favour polar over monoclinic HfO2, at 6.25%, more than those with a low one (Al, Ga, In, Mg, Co and Ni): 42 of 42 pairs go the right way. This met our marks. The order within either group wasn't tested.", "Which way HfO2's phases move with more Y, Sr, Ba, Mg or Ce, against experiment: 5 of 6 go the right way. This met our marks. The wrong one is Mg's.", "Other dopants weren't checked, nor the effects of vacancies or strain.", "VASP's r²SCAN+rVV10 differs by 6% on 23 energies (of 36 meV per formula unit on average).", "In undoped crystals, on 33 energies (of 47 meV per formula unit on average), the differences from the RPA are 6% for r²SCAN+rVV10, 33% for r²SCAN, 13% for PBEsol, 35% for LDA and 50% for HSE06.", "A doped cell's stress-free phases are searched twice, the second time harder. So a lower form may remain.", "Another quasi-random arrangement of the dopants changed 84 energies between phases by 24% on average, and 28 meV per formula unit at most."], "energy_over_the_polar_phase_meV_per_formula_unit": {"monoclinic (P2₁/c)": {"r²SCAN+rVV10": -28.0, "r²SCAN": -41.3, "PBEsol": -44.7, "LDA": -32.7, "HSE06": -51.5, "methods_agree_on_the_sign": "yes"}, "antipolar orthorhombic (Pbca)": {"r²SCAN+rVV10": -9.3, "r²SCAN": -5.4, "PBEsol": -7.2, "LDA": -9.4, "HSE06": -3.1, "methods_agree_on_the_sign": "yes"}, "tetragonal (P4₂/nmc)": {"r²SCAN+rVV10": 22.3, "r²SCAN": 25.7, "PBEsol": 23.0, "LDA": 11.1, "HSE06": 27.8, "methods_agree_on_the_sign": "yes"}, "best-oriented polar": {"r²SCAN+rVV10": 0.0, "r²SCAN": 0.0, "PBEsol": 0.0, "LDA": 0.0, "HSE06": 0.0, "methods_agree_on_the_sign": "too close to tell"}}, "lowest_of_these": {"r²SCAN+rVV10": "monoclinic", "r²SCAN": "monoclinic", "PBEsol": "monoclinic", "LDA": "monoclinic", "HSE06": "monoclinic"}, "changes": {"from": "ZrO2 with Mg on 3.12% of the cation sites and compensating vacancies on 1.56% of the O sites, stress-free", "the monoclinic (P2₁/c) phase's energy over that of the polar phase in the film's named orientation, in meV per formula unit": {"r²SCAN+rVV10": 5.8, "r²SCAN": 8.1, "PBEsol": 6.5, "LDA": 5.4, "HSE06": 11.0, "methods_agree_on_the_sign": "yes"}, "the antipolar orthorhombic (Pbca) phase's energy over that of the polar phase in the film's named orientation, in meV per formula unit": {"r²SCAN+rVV10": 1.2, "r²SCAN": 1.5, "PBEsol": 1.0, "LDA": 0.5, "HSE06": 1.4, "methods_agree_on_the_sign": "too close to tell"}, "the tetragonal (P4₂/nmc) phase's energy over that of the polar phase in the film's named orientation, in meV per formula unit": {"r²SCAN+rVV10": 6.8, "r²SCAN": 5.0, "PBEsol": 7.9, "LDA": 13.3, "HSE06": 6.2, "methods_agree_on_the_sign": "yes"}, "the polar phase's gap, in eV": {"r²SCAN+rVV10": 0.0, "r²SCAN": -0.01, "PBEsol": 0.0, "LDA": 0.0, "HSE06": 0.0, "methods_agree_on_the_sign": "too close to tell"}, "the polar phase's last filled and first empty levels, in eV": {"HSE06": [0.0, 0.0]}}, "phases": {"polar orthorhombic (Pca2₁)": {"search": "PET-MAD relaxed 17 starts, of which 17 kept this phase, and r²SCAN+rVV10 refined 1.", "r²SCAN+rVV10": {"a_b_c_A": [5.261, 5.059, 5.094], "volume_per_cation_site_A3": 33.89, "by_element": {"Mg": {"coordination": 5.5, "bond_A": 2.108, "bader_charge_e": 1.77}, "Zr": {"coordination": 6.7, "bond_A": 2.143, "bader_charge_e": 2.69}, "O": {"coordination": 3.4, "bond_A": 2.141, "bader_charge_e": -1.35}}, "mean_anion_shifts_from_fluorite_A": {"tetragonal_along_a": 0.347, "polar_along_c": 0.273, "antipolar_along_c": 0.27}, "mean_stress_in_the_plane_GPa": 0.0, "rms_shift_from_the_pure_phase_A": 0.08}, "r²SCAN": {"a_b_c_A": [5.277, 5.07, 5.107]}, "PBEsol": {"a_b_c_A": [5.248, 5.049, 5.081], "angles_deg": [89.9, 90.1, 90.0]}, "LDA": {"a_b_c_A": [5.203, 5.014, 5.042], "angles_deg": [89.9, 90.1, 90.0]}, "gap_eV": {"r²SCAN+rVV10": 4.0, "r²SCAN": 4.06, "PBEsol": 3.59, "LDA": 3.56, "HSE06": 5.14}, "lowest_sites_found": [{"what": "anion vacancy", "bonded_sites": ["Mg", "Zr", "Zr"], "nearest_dopant_A": 2.0}]}, "monoclinic (P2₁/c)": {"search": "PET-MAD relaxed 20 starts, of which 20 kept this phase, and r²SCAN+rVV10 refined 2.", "r²SCAN+rVV10": {"a_b_c_A": [5.261, 5.059, 5.287], "angles_deg": [98.6, 90.0, 90.0], "volume_per_cation_site_A3": 34.78, "by_element": {"Mg": {"coordination": 5.7, "bond_A": 2.111, "bader_charge_e": 1.77}, "Zr": {"coordination": 6.6, "bond_A": 2.137, "bader_charge_e": 2.68}, "O": {"coordination": 3.4, "bond_A": 2.137, "bader_charge_e": -1.34}}, "mean_stress_in_the_plane_GPa": -0.9}, "r²SCAN": {"a_b_c_A": [5.277, 5.07, 5.314], "angles_deg": [98.8, 90.0, 90.0]}, "PBEsol": {"a_b_c_A": [5.248, 5.049, 5.29], "angles_deg": [99.0, 90.0, 90.0]}, "LDA": {"a_b_c_A": [5.203, 5.014, 5.244], "angles_deg": [98.9, 90.0, 90.0]}, "gap_eV": {"r²SCAN+rVV10": 4.04, "r²SCAN": 4.09, "PBEsol": 3.62, "LDA": 3.59, "HSE06": 5.16}, "last_filled_and_first_empty_levels'_shifts_from_the_polar_phase_eV": {"HSE06": [-0.09, -0.07]}, "lowest_sites_found": [{"what": "anion vacancy", "bonded_sites": ["Mg", "Zr", "Zr"], "nearest_dopant_A": 2.0}]}, "antipolar orthorhombic (Pbca)": {"search": "PET-MAD relaxed 18 starts, of which 18 kept this phase, and r²SCAN+rVV10 refined 2.", "r²SCAN+rVV10": {"a_b_c_A": [5.261, 5.059, 5.039], "angles_deg": [90.0, 89.7, 90.0], "volume_per_cation_site_A3": 33.53, "by_element": {"Mg": {"coordination": 5.9, "bond_A": 2.127, "bader_charge_e": 1.77}, "Zr": {"coordination": 6.8, "bond_A": 2.144, "bader_charge_e": 2.69}, "O": {"coordination": 3.4, "bond_A": 2.142, "bader_charge_e": -1.35}}, "mean_stress_in_the_plane_GPa": -1.0}, "r²SCAN": {"a_b_c_A": [5.277, 5.07, 5.05], "angles_deg": [90.0, 89.6, 90.0]}, "PBEsol": {"a_b_c_A": [5.248, 5.049, 5.029], "angles_deg": [90.0, 89.7, 90.0]}, "LDA": {"a_b_c_A": [5.203, 5.014, 4.994], "angles_deg": [90.0, 89.7, 90.0]}, "gap_eV": {"r²SCAN+rVV10": 4.08, "r²SCAN": 4.14, "PBEsol": 3.65, "LDA": 3.63, "HSE06": 5.22}, "last_filled_and_first_empty_levels'_shifts_from_the_polar_phase_eV": {"HSE06": [-0.1, -0.02]}, "lowest_sites_found": [{"what": "anion vacancy", "bonded_sites": ["Mg", "Zr", "Zr"], "nearest_dopant_A": 2.0}]}, "tetragonal (P4₂/nmc)": {"search": "PET-MAD relaxed 17 starts, of which 17 kept this phase, and r²SCAN+rVV10 refined 1.", "r²SCAN+rVV10": {"a_b_c_A": [5.261, 5.059, 5.076], "angles_deg": [89.9, 90.2, 90.0], "volume_per_cation_site_A3": 33.77, "by_element": {"Mg": {"coordination": 4.6, "bond_A": 2.072, "bader_charge_e": 1.77}, "Zr": {"coordination": 6.4, "bond_A": 2.148, "bader_charge_e": 2.69}, "O": {"coordination": 3.2, "bond_A": 2.146, "bader_charge_e": -1.35}}, "mean_stress_in_the_plane_GPa": 1.4, "rms_shift_from_the_pure_phase_A": 0.1, "share_of_Hf_and_Zr_with_eight_bonds_of_those_that_vacancies_allow": 1}, "r²SCAN": {"a_b_c_A": [5.277, 5.07, 5.089], "angles_deg": [89.9, 90.2, 90.0]}, "PBEsol": {"a_b_c_A": [5.248, 5.049, 5.062], "angles_deg": [89.9, 90.2, 90.0]}, "LDA": {"a_b_c_A": [5.203, 5.014, 5.019], "angles_deg": [89.9, 90.2, 90.0]}, "gap_eV": {"r²SCAN+rVV10": 4.47, "r²SCAN": 4.51, "PBEsol": 4.01, "LDA": 4.0, "HSE06": 5.6}, "last_filled_and_first_empty_levels'_shifts_from_the_polar_phase_eV": {"HSE06": [-0.12, 0.33]}, "lowest_sites_found": [{"what": "anion vacancy", "bonded_sites": ["Mg", "Zr", "Zr", "Zr"], "nearest_dopant_A": 2.1}]}, "best-oriented polar": {"search": "PET-MAD relaxed 18 starts, of which 18 kept this phase, and r²SCAN+rVV10 refined 2.", "r²SCAN+rVV10": {"a_b_c_A": [5.261, 5.059, 5.094], "volume_per_cation_site_A3": 33.89, "by_element": {"Mg": {"coordination": 5.5, "bond_A": 2.108, "bader_charge_e": 1.77}, "Zr": {"coordination": 6.7, "bond_A": 2.143, "bader_charge_e": 2.69}, "O": {"coordination": 3.4, "bond_A": 2.141, "bader_charge_e": -1.35}}, "mean_stress_in_the_plane_GPa": 0.0}, "r²SCAN": {"a_b_c_A": [5.277, 5.07, 5.107]}, "PBEsol": {"a_b_c_A": [5.248, 5.049, 5.081], "angles_deg": [89.9, 90.1, 90.0]}, "LDA": {"a_b_c_A": [5.203, 5.014, 5.042], "angles_deg": [89.9, 90.1, 90.0]}, "gap_eV": {"r²SCAN+rVV10": 4.0, "r²SCAN": 4.06, "PBEsol": 3.59, "LDA": 3.56, "HSE06": 5.14}, "last_filled_and_first_empty_levels'_shifts_from_the_polar_phase_eV": {"HSE06": [0.0, 0.0]}}, "non-polar orthorhombic (Pbcn)": {"not_found": "It wasn't found without stress, so it wasn't tried as a film."}}, "r²SCAN+rVV10_structure_of_the_polar_phase": {"cell_A": [[10.523, 0.0, 0.0], [0.0, 10.117, 0.0], [-0.015, 0.017, 10.187]], "fractional_positions": {"Mg": "0.0301 0.0297 0.0148", "Zr": "0.0160 0.0083 0.4973; 0.9858 0.2396 0.2467; 0.9861 0.2387 0.7508; 0.0144 0.5117 0.0016; 0.0166 0.5043 0.4960; 0.9860 0.7445 0.2505; 0.9904 0.7340 0.7338; 0.2324 0.0090 0.2489; 0.2286 0.0082 0.7548; 0.2646 0.2413 0.9982; 0.2657 0.2395 0.4998; 0.2345 0.5093 0.2479; 0.2349 0.5059 0.7513; 0.2612 0.7474 0.9978; 0.2666 0.7427 0.4994; 0.5164 0.0102 0.9989; 0.5165 0.0091 0.4992; 0.4842 0.2410 0.2501; 0.4845 0.2392 0.7479; 0.5097 0.5049 0.0018; 0.5156 0.5078 0.5018; 0.4822 0.7417 0.2511; 0.4829 0.7424 0.7499; 0.7385 0.0113 0.2452; 0.7382 0.0100 0.7479; 0.7692 0.2384 0.9979; 0.7666 0.2407 0.4992; 0.7356 0.5040 0.2530; 0.7349 0.5070 0.7548; 0.7477 0.7370 0.0113; 0.7635 0.7414 0.5004", "O": "0.1382 0.1504 0.1295; 0.1164 0.1449 0.3767; 0.1338 0.1411 0.6252; 0.1220 0.1539 0.8748; 0.0653 0.4131 0.1795; 0.1842 0.4083 0.4282; 0.0678 0.4083 0.6780; 0.1844 0.4148 0.9336; 0.1324 0.6477 0.1236; 0.1166 0.6435 0.3745; 0.1350 0.6415 0.6224; 0.1104 0.6450 0.8723; 0.0671 0.9112 0.1877; 0.1848 0.9101 0.4312; 0.0654 0.9074 0.6762; 0.1631 0.9043 0.9258; 0.3861 0.1060 0.1241; 0.3666 0.1059 0.3750; 0.3843 0.1052 0.6249; 0.3670 0.1037 0.8753; 0.3187 0.3427 0.1794; 0.4345 0.3391 0.4322; 0.3173 0.3398 0.6802; 0.4335 0.3392 0.9271; 0.3822 0.6074 0.1260; 0.3657 0.6059 0.3760; 0.3847 0.6060 0.6261; 0.3613 0.6090 0.8762; 0.3181 0.8427 0.1774; 0.4337 0.8409 0.4293; 0.3152 0.8401 0.6814; 0.4313 0.8439 0.9286; 0.6347 0.1438 0.1237; 0.6178 0.1430 0.3735; 0.6341 0.1442 0.6239; 0.6171 0.1432 0.8743; 0.5663 0.4081 0.1813; 0.6832 0.4088 0.4311; 0.5684 0.4102 0.6830; 0.6852 0.4137 0.9339; 0.6289 0.6393 0.1311; 0.6149 0.6439 0.3784; 0.6362 0.6432 0.6297; 0.6086 0.6422 0.8800; 0.5724 0.9040 0.1730; 0.6847 0.9086 0.4264; 0.5687 0.9084 0.6781; 0.6936 0.9083 0.9278; 0.8849 0.1093 0.1229; 0.8675 0.1050 0.3736; 0.8847 0.1065 0.6225; 0.8671 0.1075 0.8718; 0.8175 0.3405 0.1788; 0.9325 0.3396 0.4273; 0.8157 0.3411 0.6792; 0.9297 0.3507 0.9232; 0.8800 0.6065 0.1253; 0.8647 0.6063 0.3762; 0.8851 0.6012 0.6248; 0.8657 0.6402 0.8778; 0.8215 0.8432 0.1707; 0.9335 0.8378 0.4324; 0.8218 0.8408 0.6824"}}, "run_times": ["one phase's search with PET-MAD, and its r²SCAN+rVV10 relaxations in our DFT code, 5 runs (95 atoms): 528 to 656 s each on 4 vCPUs (AMD EPYC).", "one phase's search with PET-MAD, and its r²SCAN+rVV10 relaxations in our DFT code, 5 runs (95 atoms): 597 to 1,174 s each on 8 vCPUs (AMD EPYC).", "tighter r²SCAN+rVV10 relaxations of the phases in our DFT code, 6 runs (95 atoms): 39 to 96 s each on 8 vCPUs (AMD EPYC, Intel Xeon).", "one phase's r²SCAN+rVV10 relaxations in our DFT code as a clamped film, with starts and steps from PET-MAD, 5 runs (95 atoms): 312 to 622 s each on 8 vCPUs (Intel Xeon).", "r²SCAN+rVV10 single points in our DFT code, with a search for lower electronic states and Bader charges (95 atoms): 1,583 s on 8 vCPUs (Intel Xeon).", "the phases, bands and saddle relaxed again in r²SCAN, in our DFT code, with steps from PET-MAD (95 atoms): 1,749 s on 8 vCPUs (Intel Xeon).", "tighter r²SCAN relaxations of the phases in our DFT code (95 atoms): 207 s on 8 vCPUs (Intel Xeon).", "r²SCAN single points in our DFT code, with a search for lower electronic states (95 atoms): 1,617 s on 8 vCPUs (Intel Xeon).", "the phases, bands and saddle relaxed again in PBEsol, in our DFT code, with steps from PET-MAD (95 atoms): 1,057 s on 8 vCPUs (Intel Xeon).", "tighter PBEsol relaxations of the phases in our DFT code (95 atoms): 243 s on 8 vCPUs (Intel Xeon).", "PBEsol single points in our DFT code, with a search for lower electronic states (95 atoms): 336 s on 8 vCPUs (Intel Xeon).", "the phases, bands and saddle relaxed again in LDA, in our DFT code, with steps from PET-MAD (95 atoms): 1,210 s on 8 vCPUs (Intel Xeon).", "tighter LDA relaxations of the phases in our DFT code (95 atoms): 217 s on 8 vCPUs (Intel Xeon).", "LDA single points in our DFT code, with a search for lower electronic states (95 atoms): 190 s on 8 vCPUs (Intel Xeon).", "HSE06 single points in our DFT code, with a search for lower electronic states (95 atoms): 4,307 s on 16 vCPUs (Intel Xeon)."]}